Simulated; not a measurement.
{"formula": "Fe7Sn8", "space_group": "P2/m", "property": "surface energy and work function", "of": {"face": "(1 0 0)", "termination": "half a plane of Fe, with Sn at 0.67 Å beneath it as cut"}, "method": {"name": "r²SCAN on a slab", "program": "dft", "known_error": "In our r²SCAN tests on four faces of Fe and Ni, work functions were 0.25 to 1.0 eV too low, and Fe's mean surface energy matched measurement; other magnets' are untested."}, "notes": ["The slab was started in the crystal's magnetic order, and no other was tried at the face.", "The surface stress is rough: in our test on one face of a metal, it went from 0.8 to 1.9 N/m with the mesh and the thickness.", "The moments are sizes, for each element's outermost atoms, however deep those lie. Each is within a sphere whose radius is about 0.4 of its atom's shortest bond, so a change in that bond at the face changes the value by that alone.", "The cut leaves half of one plane on each side, and a face that ends in a whole plane can have very different values.", "The slab is bare and stoichiometric. A learned potential (PET-OMat) chose its cut and starting positions, from which r²SCAN relaxed it. A reconstruction may have been missed, and no other thickness was tried.", "The values leave out spin–orbit coupling.", "The remaining notes are on the crystal's structure and ground state.", "r²SCAN puts the magnetic metals Cr, Fe and Co too low in energy beside many of their compounds, so one that has been made can seem unstable, most of all where that element is among its competing phases. r²SCAN puts grey tin, the reference for Sn, about 0.1 eV per atom too far below white tin, the metal (against the real difference in Mehl et al., arXiv:2010.07168). So a metal's formation energy can be about 0.1 eV too high for each Sn atom, as our fit to measured intermetallics also finds, with a wide scatter. That changes its energy above the hull only where elemental Sn is a competing phase.", "r²SCAN can give a metal moments that are too large, or that the real one lacks, and can choose the wrong order."], "structure": {"cell": {"a": 5.315, "b": 4.329, "c": 12.117, "beta": 97.47}, "sites": [["Fe", "1a", 0, 0, 0], ["Fe", "1d", 0.5, 0, 0], ["Fe", "1f", 0, 0.5, 0.5], ["Fe", "2m", 0.3074, 0, 0.2063], ["Fe", "2n", 0.1317, 0.5, 0.2935], ["Sn", "2m", 0.187, 0, 0.8085], ["Sn", "2m", 0.2417, 0, 0.4345], ["Sn", "2n", 0.2699, 0.5, 0.0724], ["Sn", "2n", 0.3722, 0.5, 0.6668]], "relaxed_in": "r²SCAN", "starting_structure": "a guess, made by putting other elements into another crystal's structure, and relaxing or resizing it with learned potentials", "slab": {"atoms": 60, "thickness_A": 10.5, "surface_cell": {"a": 8.66, "b": 12.12, "gamma": 90.0}}}, "values": {"surface_energy_J_per_m2": 0.89, "work_function_eV": 4.27, "tensile_surface_stress_averaged_over_directions_N_per_m": 0.8, "outer_atoms_move_out_from_slab_middle_A": {"Fe": -0.2}, "moment_within_spheres_of_topmost_atoms_μB": {"Fe": 2.92}, "their_moment_within_spheres_in_the_crystal_μB": {"Fe": 2.53}}, "ground_state": {"method": "r²SCAN", "program": "dft", "energy_above_hull_meV_per_atom": 129, "magnetic_order": "ferromagnetic"}, "notes_on_the_results": {"notes": ["The cut breaks 21.0 Fe–Sn (2.62 to 3.04 Å), 15.3 Sn–Sn (2.99 to 3.47 Å) and 3.8 Fe–Fe (2.66 to 2.82 Å) bonds per nm², for the two new faces together.", "Another cut of this face gives 0.94 J/m², as the mean of its two sides."]}, "run_times": {"this_property": ["The learned potential PET-OMat, first guess at the structure, which DFT may not use (15 atoms): 8 s on 4 vCPUs (Intel Xeon).", "The learned potential PET-OMat, screening and relaxations of candidate slabs, 3 runs (at most 96 atoms): from 46 s (1 face) to 3.6 min (15 faces) on 16 vCPUs, summing to 6.0 min.", "r²SCAN relaxation in a fixed cell, 5 runs (spin-polarised, cell with vacuum): from 40 s (15 atoms, 63 k-points, 5 steps) to 10 min (90 atoms, 15 k-points, 8 steps) on 16 vCPUs (AMD EPYC), summing to 17 min.", "r²SCAN single point, 10 runs (spin-polarised): from 1.7 min (30 atoms, 77 k-points, cell with vacuum) to 12 min (90 atoms, 35 k-points, cell with vacuum) on 16 vCPUs, summing to 40 min.", "Together these used 17 vCPU-hours.", "These runs were for 5 cuts of its faces together."]}}